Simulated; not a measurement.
{"formula": "ErPt2", "space_group": "Fd-3m", "property": "relaxed structure and ground state", "method": {"name": "revPBE", "program": "our DFT code", "in_general": "The crystal is relaxed with density functional theory in our DFT code, a plane-wave PAW code, using revPBE, a GGA functional, with spin. DFT starts from a learned potential's guess (PET-MAD or PET-OMat) where that lies near the starting structure, and from the starting structure too where the guess goes far. A few collinear magnetic orders are tried wherever a moment survives, and the relaxation keeps the starting symmetry unless such an order lowers it. All this is at 0 K, for perfectly ordered crystals, without zero-point energy, spin–orbit coupling, a Hubbard U or long-range dispersion forces.", "caveats": ["Holding 4f in the core can leave false steps in formation energy against La and Lu, which keep it in the valence. We haven't measured them in revPBE. A frozen 4f shell overstates the lanthanides' contraction. In our r²SCAN tests against measured cells, insulators' volumes were typically 2% too large with Pr or Nd and 1 to 2% too small with Dy to Tm, against 0.5% too large with Y, La or Lu.", "Our PAW files hold the 4f electrons of Er in the core, as those of a trivalent ion, so its 4f moments and levels are left out unless a method treats that shell by name."]}, "notes": ["Er is calculated as trivalent, with its 4f electrons held in the core, so their moment and levels are left out. Its PAW file is pslibrary's, regenerated by Quantum ESPRESSO 7.5's atomic code with an added f projector that was set by agreement with VASP.", "Holding 4f in the core can leave false steps in formation energy against La and Lu, which keep it in the valence. We haven't measured them in revPBE. A frozen 4f shell overstates the lanthanides' contraction. In our r²SCAN tests against measured cells, insulators' volumes were typically 2% too large with Pr or Nd and 1 to 2% too small with Dy to Tm, against 0.5% too large with Y, La or Lu."], "structure": {"origin_choice": 2, "cell": {"a": 7.696}, "sites": [["Er", "8a", 0.125, 0.125, 0.125], ["Pt", "16d", 0.5, 0.5, 0.5]], "relaxed_in": "revPBE", "starting_structure": "a measured one from the Crystallography Open Database", "before_relaxation": {"space_group": "Fd-3m", "origin_choice": 2, "cell": {"a": 7.575}, "sites": [["Er", "8a", 0.125, 0.125, 0.125], ["Pt", "16d", 0.5, 0.5, 0.5]]}}, "values": {"volume_Å3_per_atom": 18.99, "density_g_per_cm3": 16.24, "formation_energy_eV_per_atom": -1.094, "band_gap_eV": 0.0, "magnetic_order_without_4f_moments": "none"}, "measured": ["Measured at an unlisted temperature: a = 7.575 Å (Transactions of the Metallurgical Society of AIME 236, 1509, 1966; COD 1524291). The relaxed volume is 4.9% larger."], "notes_on_the_results": {"notes": ["Relaxed ErPt₂: space group Fd-3m, 6 atoms in the primitive cell, 18.99 Å³ per atom, 16.24 g/cm³", "Neighbours: Er has 12 Pt at 3.19 Å and 4 Er at 3.33 Å. Pt has 6 Pt at 2.72 Å and 6 Er at 3.19 Å [icosahedron].", "Formation energy: −1.094 eV per atom, from hcp Er (space group P6_3/mmc) and fcc Pt (space group Fm-3m).", "Magnetism: no moments. No lower state came from starting with parallel or opposed spins. Er's 4f moment is left out, since its 4f electrons are held in the core.", "Band gap (revPBE): none, so it is a metal. The density of states at the Fermi level, averaged over about 0.1 eV, is 0.62 per eV per atom."]}, "run_times": {"this_calculation": ["Our DFT code, revPBE single point, 12 runs: from 3 s (6 atoms, 7×7×7 k-mesh, light settings) to 47 s (12 atoms, 216 k-points, spin-polarised, light settings) on 4 vCPUs (Intel Xeon), summing to 2.5 min.", "Our DFT code, revPBE relaxation (6 atoms, 7×7×7 k-mesh, 5 steps): 11 s on 4 vCPUs (Intel Xeon).", "Our DFT code, revPBE single point with band energies (6 atoms, 7×7×7 k-mesh, bands at 72 k-points): 7 s on 4 vCPUs (Intel Xeon).", "Together these used 11 vCPU-minutes."]}}